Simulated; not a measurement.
{"step": "Hf(MeCp)2(NH3)* → Hf(MeCp)(NH3)* + (MeCp)*", "abbreviations": {"MeCp": "methylcyclopentadienyl, C6H7"}, "face": "HfN(100)", "about": "Part of a network of reactions for the thermal atomic layer deposition of HfN on itself. The slab was cut from the crystal at rev-vdW-DF2's lattice (a = 4.529 Å), and is 6.9 Å thick, with its lowest 50% of atoms held and Hf and N outermost. In rev-vdW-DF2 it had the lowest surface energy of 6 endings with the film's own formula, of 6 low-index faces that aren't polar, each in its smallest cell. In rev-vdW-DF2's tests of this slab with Cl, CO and an adatom, a finer k-mesh than the energies' moved an energy of adsorption by up to 0.02 eV (1.1%), a wider cell (where the site was the same) by 0.01 eV (0.6%), and more held layers by 0.07 eV (3.0%), where the percentages are of those energies' mean size. Its low work function can bring the program's warning of density in the vacuum, but 7.5 Å more vacuum moved the energies of NH₃, NH₂ and Br by at most 0.001 eV (0.1% of their binding). Vibrations are taken on a rigid slab, so by the reduced mass the stretch of a bond to one of its N, other than H's, can be a quarter or more too low.", "method": "Plane-wave PAW DFT in our DFT code. rev-vdW-DF2 made the structures and vibrations, from starts that learned potentials proposed, and r²SCAN+rVV10, optB88-vdW and RPBE are single points on those structures. optB88-vdW is close kin to rev-vdW-DF2, so their agreement shows little, and RPBE has no dispersion, so it binds large fragments too weakly. A star marks what is adsorbed. Each fragment is alone in its cell on a clean face, where a film that grows is crowded and rough. Energies are electronic, with no zero-point energy unless they say so. The slab is Hf60N60, with its lowest 60 atoms held, in a cell of 1.54 nm² by 27.5 Å, with a dipole correction. Its k-mesh is 2×2 shifted for structures and 3×3 shifted for energies, which are extrapolated from a Gaussian smearing of 0.2 eV. Each energy had a search for lower electronic states. rev-vdW-DF2's also tested for a magnet, and the other methods have spin only where it found one. Wavenumbers are with the slab held still, so by the reduced mass the stretch of a bond to one of its atoms is too low, by up to about half where that atom is much the lighter. Reactants and products are each at their lowest found, and apart, from runs that aren't among those timed here. Atoms count as bonded within 1.22 times the sum of their covalent radii plus 0.1 Å, and hollows of different stacking aren't told apart.", "search": "The learned potential PET-MAD began 64 scans, and refined the lowest, which it also tried at 24 other places. Another learned potential climbed from 32 copies of the lowest tops. DFT tried 3 of the lowest paths, and a lower one may exist. Moves between sites and conformers are taken to be faster than the step. One calculator jumped between all these structures, which is the likely cause of any warning on its trajectory's energy.", "known_errors": ["Against 15 barriers of small molecules on Ru, Rh, Ir and NiAl, derived from measurements (three are those of functionals that match molecular beams, one of them RPBE), the mean absolute error was 0.41 eV (46% of the mean size) in rev-vdW-DF2, 0.50 (55%) in r²SCAN+rVV10, 0.35 (39%) in optB88-vdW and 0.16 (18%) in RPBE. On average rev-vdW-DF2 put the 7 from the gas 0.56 eV (77%) too low, the 5 splittings on the surface 0.29 eV (31%) too low and the 3 recombinations 0.28 eV (22%) too high. In rev-vdW-DF2, 29 differences between them of over 0.2 eV (0.87 on average) were 58% off, and 86% had the right sign. So rev-vdW-DF2 missed our pass mark (0.2 eV and 25%, with differences under 50% off and 85% right in sign). RPBE met it. Trends between faces are barely tested. No measured case had a halogen, a precursor or a large ligand, or was on Mo or a silicide.", "In all 26 whole reactions that were checked against tabulated enthalpies (of metal halides, carbonyls and RuO₄), all four methods put the way from the gaseous precursor to the film too far uphill, by a mean 1.6 to 1.9 eV a molecule (47% to 57% of the mean size). Their spread doesn't show this error, and how it's shared among the steps is unknown.", "A random 162 steps were searched again on PET-MAD alone, about three times as hard and from another seed. In rev-vdW-DF2 its top was over 0.1 eV lower (about 14% of a typical barrier) in 24, and that much higher in 11. Only 10 of the lower ones were converged saddles that lead to the products, and those were at most 0.5 eV lower.", "As a test of the program alone, VASP made r²SCAN+rVV10 single points on the same structures for 1099 steps of smaller fragments without spin. Its barriers differed from our DFT code's by a mean 0.004 eV (0.6% of their mean size), and by at most 0.03."], "outcome": "The top is a saddle that was converged on DFT's forces, with a negative curvature along its mode. DFT relaxations from its two sides gave the structures before and after it. Those could stop at 0.05 eV/Å, so either may be a shelf and no true minimum.", "top_above_the_reactants_eV": {"rev-vdW-DF2": 0.6, "r²SCAN+rVV10": 0.75, "optB88-vdW": 0.52, "RPBE": -0.12, "range": "0.87 eV, 175% of their mean size (0.23 eV without RPBE)"}, "reaction_energy_eV": {"r²SCAN+rVV10": -0.53, "optB88-vdW": -0.68, "RPBE": -1.01, "signs": "agree"}, "rates": {"about": "By transition-state theory, at kT/h over the highest in free energy of the top and the two sides, with no tunnelling, diffusion or count of equivalent paths. Where two fragments meet, a constant is per site, and is to be multiplied by both coverages. The adsorbate's atoms vibrate harmonically on a rigid slab, with imaginary modes and those under 50 cm⁻¹ raised to that, which understates the entropy of what is loosely bound.", "°C": [200, 300, 400], "forward": {"rev-vdW-DF2_zero_point_change_to_the_top_eV": 0.05, "rev-vdW-DF2_prefactor_over_the_top_at_300_°C_per_s": "2.4e+14", "log10_rate_constant_per_s": {"rev-vdW-DF2": [7.4, 8.7, 9.6], "r²SCAN+rVV10": [5.9, 7.4, 8.5], "optB88-vdW": [8.3, 9.4, 10.2], "RPBE": [13.0, 13.1, 13.1], "range": [7.1, 5.7, 4.6], "range_without_RPBE": [2.4, 2.0, 1.7]}}, "backward": {"rev-vdW-DF2_zero_point_change_to_the_top_eV": 0.02, "rev-vdW-DF2_prefactor_over_the_top_at_300_°C_per_s": "5.5e+11", "log10_rate_constant_per_s": {"rev-vdW-DF2": [-1.2, 1.1, 2.6], "r²SCAN+rVV10": [-2.1, 0.3, 2.0], "optB88-vdW": [-1.2, 1.0, 2.6], "RPBE": [0.0, 1.8, 3.1], "range": [2.1, 1.5, 1.1], "range_without_RPBE": [0.9, 0.8, 0.6]}}}, "in_rev-vdW-DF2": {"apart": {"Hf(MeCp)2(NH3)*": "Hf to 4 Hf and 1 N; C to 1 Hf (×2); H to 1 Hf; C to 2 Hf", "Hf(MeCp)(NH3)*": "Hf to 4 Hf and 1 N; C to 1 Hf; H to 1 Hf", "(MeCp)*": "C to 1 Hf (×2)"}, "along_the_path": {"before": {"eV_against_the_top_on_the_structures_mesh": -0.56, "parting_Hf1–C24_Å": 2.58, "bonded": "Hf to 4 Hf and 1 N; C to 1 Hf (×2); H to 1 Hf (×2)"}, "top": {"eV_against_the_top_on_the_structures_mesh": 0.0, "parting_Hf1–C24_Å": 3.34, "bonded": "Hf to 4 Hf and 1 N; C to 1 Hf; H to 1 Hf (×2)"}, "after": {"eV_against_the_top_on_the_structures_mesh": -1.32, "parting_Hf1–C24_Å": 4.85, "bonded": "Hf to 4 Hf and 1 N; C to 1 Hf (×3); H to 1 Hf"}}, "at_the_top": {"bonds_to_the_slab_Å": {"Hf1–N(s)": [2.16], "Hf1–Hf(s)": [3.14, 3.19, 3.23, 3.24], "C7–Hf(s)": [2.65], "H8–Hf(s)": [2.33], "H23–Hf(s)": [2.28]}, "own_bonds_Å": {"Hf1–C6": 2.44, "C2–C6": 1.5, "Hf1–C7": 2.4, "C6–C7": 1.46, "Hf1–C9": 2.48, "C7–C9": 1.45, "Hf1–C11": 2.56, "C9–C11": 1.41, "Hf1–C13": 2.54, "C6–C13": 1.42, "C11–C13": 1.42, "C15–C19": 1.5, "C19–C20": 1.41, "C20–C22": 1.42, "C22–C24": 1.44, "C19–C26": 1.42, "C24–C26": 1.41, "Hf1–N28": 2.34}, "bader_charge_e": -0.24, "bader_charges_e": {"Hf1": 1.3, "C2": 0.03, "C6": -0.14, "C7": -0.36, "C9": -0.16, "C11": -0.12, "C13": -0.14, "C15": 0.04, "C19": -0.05, "C20": -0.12, "C22": -0.23, "C24": -0.15, "C26": -0.09, "N28": -1.14}, "work_function_eV": {"clean": 2.87, "with_it": 3.02}, "d_band_centre_of_the_bonded_atoms_when_clean_eV": 1.44, "largest_move_of_a_slab_atom_Å": 0.13, "wavenumbers_cm-1": "35i 43 54 59 63 81 94 96 99 111 115 124 129 163 180 182 192 222 248 257 287 306 327 331 354 548 572 580 589 603 611 615 624 636 701 731 766 774 791 804 822 853 872 903 916 959 962 964 997 1005 1013 1017 1037 1044 1051 1170 1195 1214 1221 1241 1297 1320 1337 1346 1363 1366 1378 1390 1423 1429 1433 1450 1451 1490 1549 1583 2894 2904 2917 2956 2957 2978 3000 3004 3082 3084 3089 3102 3108 3128 3143 3330 3420", "structure_Å": "Hf1 0.00 0.00 2.15; C2 0.49 -3.34 3.40; H3 0.53 -3.76 2.39; H4 -0.54 -3.46 3.79; H5 1.16 -3.93 4.05; C6 0.90 -1.89 3.40; C7 1.96 -1.30 2.60; H8 2.71 -1.91 2.07; C9 2.26 0.00 3.16; H10 3.05 0.67 2.83; C11 1.41 0.19 4.27; H12 1.38 1.08 4.89; C13 0.59 -0.96 4.42; H14 -0.19 -1.09 5.17; C15 -3.98 0.64 6.31; H16 -4.32 1.68 6.45; H17 -3.06 0.51 6.91; H18 -4.74 -0.02 6.76; C19 -3.76 0.33 4.87; C20 -4.17 1.10 3.77; H21 -4.67 2.07 3.83; C22 -3.84 0.42 2.56; H23 -3.71 1.00 1.65; C24 -3.14 -0.78 2.94; H25 -2.79 -1.57 2.28; C26 -3.13 -0.84 4.35; H27 -2.74 -1.66 4.95; N28 -1.10 1.76 3.24; H29 -1.21 2.55 2.59; H30 -0.52 2.10 4.02; H31 -2.04 1.54 3.62; Hf(s) -1.96 1.10 -0.13; Hf(s) 1.22 1.91 -0.03; Hf(s) -1.17 -2.06 -0.06; Hf(s) 1.99 -1.27 -0.05; N(s) 0.02 -0.08 -0.02; Hf(s) -5.03 0.29 -0.07"}}, "notes": ["Whatever has over nine atoms other than H is in a wider cell than the rest. Each energy is taken against its own cell's clean slab.", "In RPBE the top lies below the reactants or the products, so the barrier is only the rise to the higher of those."], "run_times": ["a search for a fragment's poses with the learned potential PET-MAD (151 atoms): 2,082 s on 16 vCPUs (Intel Xeon).", "a search for a step's saddles with the learned potential PET-MAD (151 atoms): 7,280 s on 16 vCPUs (Intel Xeon).", "rev-vdW-DF2 search for a saddle and its ends in our DFT code, with the learned potential PET-MAD choosing the steps (151 atoms): 41,061 s on 16 vCPUs (Intel Xeon).", "rev-vdW-DF2 relaxation of a slab in our DFT code (120 atoms): 125 s on 16 vCPUs (AMD EPYC).", "a run of our DFT code that needed more memory, 2 runs (120 to 151 atoms): 319 to 345 s each on 16 vCPUs (AMD EPYC).", "rev-vdW-DF2 single point on a slab in our DFT code, with a search for lower electronic states, 2 runs (120 to 151 atoms): 569 to 1,102 s each on 32 vCPUs (AMD EPYC, Intel Xeon).", "r²SCAN+rVV10 single point on a slab in our DFT code, with a search for lower electronic states, 2 runs (120 to 151 atoms): 602 to 994 s each on 16 vCPUs (AMD EPYC, Intel Xeon).", "optB88-vdW single point on a slab in our DFT code, with a search for lower electronic states, 2 runs (120 to 151 atoms): 323 to 390 s each on 16 vCPUs (AMD EPYC, Intel Xeon).", "RPBE single point on a slab in our DFT code, with a search for lower electronic states, 2 runs (120 to 151 atoms): 218 to 226 s each on 16 vCPUs (AMD EPYC, Intel Xeon).", "rev-vdW-DF2 single point on a slab in our DFT code, with a search for lower electronic states (120 atoms): 122 s on 16 vCPUs (AMD EPYC).", "searches for saddles and their ends with a learned potential, and not DFT (151 atoms): 45 s on one shared H100.", "rev-vdW-DF2 force constants of an adsorbate by finite differences in our DFT code, 6 runs (151 atoms): 1,173 to 2,747 s each on 16 vCPUs (AMD EPYC, Intel Xeon)."]}